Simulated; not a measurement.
{"formula": "CsRb3Bi2O5", "space_group": "Cm", "property": "band gap", "method": {"name": "HSE06, without phonons or spin–orbit coupling, but for the values that name the coupling", "program": "dft", "known_error": "In our tests on crystals other than halides to which it gave 4 to 6 eV, HSE06 missed 14 measured band gaps by 0.4 eV on average, nearly always too narrow, and 28 edges of absorption by as much, either way."}, "notes": ["HSE06's band edges were sought on its k-mesh, at points where the ground state's bands lie at or near their edges, and where its own levels pointed to a narrower gap. So a place that symmetry doesn't fix is usually taken from those bands, and is only rough.", "The change that spin–orbit coupling makes to the gap is from HSE06 made self-consistent with it.", "Coordinates of k are in the reciprocal axes of the conventional cell."], "structure": {"cell": {"a": 10.367, "b": 6.792, "c": 8.094, "beta": 98.46}, "sites": [["Cs", "2a", 0, 0, 0], ["Rb", "2a", 0.3332, 0, 0.2796], ["Rb", "2a", 0.6706, 0, 0.6408], ["Rb", "2a", 0.6771, 0, 0.1512], ["Bi", "2a", 0.0343, 0, 0.4884], ["Bi", "2a", 0.3342, 0, 0.827], ["O", "2a", 0.2371, 0, 0.5799], ["O", "4b", 0.0456, 0.2285, 0.3306], ["O", "4b", 0.2411, 0.2283, 0.9192]], "relaxed_in": "r²SCAN", "starting_structure": "a calculated one from the Open Quantum Materials Database"}, "values": {"band_gap_eV": 4.01, "gap_type": "indirect, but nearly direct", "valence_top_at": "zone-boundary point k = (0.5, 0.5, −0.5)", "conduction_bottom_at": "near k = (0.42, 0.34, −0.51)", "least_direct_gap_eV": 4.02, "least_direct_gap_at": "zone-boundary point k = (0.5, 0.5, −0.5)", "band_gap_with_spin_orbit_eV": 3.9, "least_direct_gap_with_spin_orbit_eV": 3.92}, "ground_state": {"method": "r²SCAN", "program": "dft", "energy_above_hull_meV_per_atom": 32, "band_gap_eV": 3.28, "band_gap_with_spin_orbit_eV": 3.17, "magnetic_order": "none"}, "notes_on_the_results": {"notes": ["At their nearest, the two edges' k-points lie 0.15 Å⁻¹ apart."]}, "run_times": {"this_property": ["HSE06 single point with band energies, 2 runs (11 atoms, 18 k-points): 12 s (bands at 5 k-points) and 18 s (bands at 4 k-points) on 16 vCPUs (Intel Xeon).", "HSE06+SOC single point with band energies (11 atoms, 18 k-points, bands at 4 k-points): 75 s on 16 vCPUs (AMD EPYC).", "Together these used 28 vCPU-minutes."]}}